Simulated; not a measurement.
{"what": "One He atom of 8 eV hits bare W(100), along the normal, as an ion from a plasma would", "aimed_at": "point 2 of an evenly scattered sequence", "series": "Other records change one of the energy, the projectile, the angle, the aim and the surface.", "method": "Born–Oppenheimer dynamics on r²SCAN forces from plane-wave PAW DFT in VASP, at a cutoff of 400 eV, with the PAW files W_sv_GW and He_GW, one k-point off Γ, Gaussian smearing of 0.2 eV and no dipole correction. Our script moved the atoms by velocity Verlet, with a varying time step. The slab was relaxed in r²SCAN, to forces of 0.04 eV/Å, and starts at rest, with no thermal or zero-point motion. The He arrives as a neutral atom with 8 eV far from the surface, and stands for an ion that has been neutralised on its way in. The atoms at the slab's back are on weak springs, with friction and a mass of at least 16 daltons, so that they take up the shock as a deep solid would. Atoms over 3.6 Å to the side of the first contact have a weaker friction, which takes up what would have spread sideways, unless the projectile has touched them or they're off their sites. Spin-polarised states are tried as atoms come loose, but only for H and for those with two or more unpaired electrons when free, and not always for fast ones, which can be taken out from 1 Å beyond a bond's length. If a trial's state is lower, and the atom or group that gains the moment is loose, that gets the difference back as motion, having been pulled back by too high a state. Otherwise the difference is lost. Whatever comes clear of the slab is taken out of the cell, and its energy is corrected for the rest of its way by calculating it and the slab apart. The run ends 60 fs after the last atom had 1 eV or was on its way out, or at a limit of time or steps. It goes on for up to 510 fs after the hardest collision while a halogen, or a projectile heavier than He, is driven in and most of the energy is potential, since it may then rebound. If a bond has changed, an atom other than H is over 2 Å from its place, or the slab has gained or lost an atom, it's then relaxed with its back held, which is a sudden quench.", "surface": "The slab was cut from the bulk crystal, with 7 atomic layers. The lowest 2 are held at the bulk's places. The cell is narrower than the usual one, in which the electrons converged too slowly. That should matter little, since He of this energy hardly moves W. For this impact it was thickened by 1.6 Å of its crystal. The cell is W₆₄, over 80 Å², and 11.1 Å thick. Here only 8 atoms count as its back, and the rest are free. In r²SCAN its top layer relaxed into the c(2×2) zigzag, with its atoms 0.28 Å to either side of their ideal places.", "known_errors": "This is one trajectory, and no yield or mean. The first collision changes smoothly with the aim and the energy, but what leaves and what damage stays can change wholly with a shift of a few tenths of an Å, as a real surface's vibrations would bring. The surface is undamaged, where one under a plasma is soon disordered. The electrons stay in their ground state, so an ion's neutralisation energy and any heating of the electrons are left out. Along the part of its path that lies no more than 1 Å outside the slab, Lindhard and Scharff's formula puts the projectile's loss to them at 0.4 eV (5% of its energy), which is only a rough guide for so slow an atom. The usual cells' sizes and frictions were tested with the learned potential NEP89 and a ZBL repulsion, on 780 impacts of Ar at 25 to 75 eV on 13 surfaces, against cells of about 800 to 1,500 atoms, which for the amorphous ones were wider but no deeper. The projectile's fate was the same in 97%, and the energy that it kept differed by a mean 0.4% of the impact's. Where either cell lost an atom off its top, both lost as many in about 70%. The counts of broken bonds differed by 28% of their mean. In r²SCAN this method passed our check against measured scattering and trapping of noble gases on Pt and W, which doesn't test damage or sputtering. For Xe of 4 to 14 eV on Pt(111), the 89 of 96 trajectories that left at the measured angles lost a mean 47% of their energy, against 53% measured at 800 K (Rettner, Barker and Bethune, Phys. Rev. Lett. 67, 2183 (1991), read off a later replot). Their mean error was 11% of the loss, and 34% of its larger changes, of which 94% had the right sign. That met the mark that we had set beforehand. Of He atoms of 8, 15 and 25 eV on W(100), in a narrower cell of 64 atoms with the c(2×2) reconstruction, 0 of 32, 4 of 32, 9 of 32 weren't reflected, which a thin slab and a short run overstate, against 1%, 6%, 20% measured (van Gorkum and Kornelsen, Radiat. Eff. 52, 25 (1980)). That met the mark that we had set beforehand.", "depths": "Depths count down from the host's top, which is the highest atom of its own elements in the slab at rest, outside any loose molecule, and are negative above that. Bonds are judged by distance.", "first_atoms_near_the_line_of_flight_in_r²SCAN": [{"atom": "W", "depth_Å": 1.5, "off_the_line_by_Å": 0.35, "bonded_to": "13 W", "its_shortest_bond_Å": 2.49, "Bader_charge_e": 0.07}, {"atom": "W", "depth_Å": 3.1, "off_the_line_by_Å": 1.87, "bonded_to": "14 W", "its_shortest_bond_Å": 2.72, "Bader_charge_e": 0.02}, {"atom": "W", "depth_Å": 4.66, "off_the_line_by_Å": 0.38, "bonded_to": "14 W", "its_shortest_bond_Å": 2.72, "Bader_charge_e": 0.03}, {"atom": "W", "depth_Å": 6.27, "off_the_line_by_Å": 1.86, "bonded_to": "14 W", "its_shortest_bond_Å": 2.71, "Bader_charge_e": 0.01}], "outcome_in_r²SCAN": "The He is reflected, and keeps 7.12 eV (89.0% of its energy). Nothing else leaves within 113 fs. No bond is left broken or new.", "the_trajectory_in_r²SCAN": {"fs": 113, "steps": 76, "the_projectile's_greatest_depth_Å": 0.28, "its_closest_approaches_Å": {"W": 1.35}, "what_came_clear": [{"what": "He", "through": "the top", "clear_after_fs": 49, "kinetic_energy_far_away_eV": 7.12, "degrees_from_the_normal": 21, "turned_by_degrees": 159, "cost_of_the_rest_of_its_way_when_taken_out_eV": -0.02}], "greatest_kinetic_energy_of_one_of_the_slab's_atoms_eV": {"W": {"in_the_trajectory": 0.39, "from_a_head-on_collision_of_two_free_atoms": 0.67}}, "where_the_energy_is_at_the_end_eV": {"the_motion_of_all_that_left": 7.12, "the_motion_of_all_that_stayed": 0.34, "potential_energy": 0.46, "taken_up_by_friction": 0.06, "lost_by_the_total's_error": 0.01}, "some_steps": {"columns": ["fs", "the projectile's depth, Å", "its kinetic energy, eV", "its nearest atom, Å", "the slab's kinetic energy, eV", "the potential energy, eV"], "rows": [[0.7, -2.77, 7.89, "W 3.50", 0.0, 0.11], [4.0, -2.12, 7.64, "W 3.01", 0.0, 0.36], [7.5, -1.47, 7.02, "W 2.59", 0.0, 0.98], [11.1, -0.83, 5.8, "W 2.27", 0.0, 2.19], [15.2, -0.19, 4.2, "W 1.74", 0.02, 3.8], [20.0, 0.28, 0.78, "W 1.35", 0.14, 7.15], [22.7, 0.21, 2.43, "W 1.52", 0.33, 5.25], [28.2, -0.28, 2.53, "W 1.43", 0.58, 4.97], [32.8, -0.89, 5.56, "W 1.88", 0.73, 1.77], [36.6, -1.49, 6.45, "W 2.44", 0.71, 0.88], [43.8, -2.7, 7.03, "W 3.32", 0.6, 0.37], [47.3, -3.31, 7.1, "W 3.78", 0.54, 0.36], [88.5, null, null, null, 0.21, 0.62]]}}, "the_hardest_collision": {"about": "The step with the greatest force on the projectile, before anything had left. Its potential energy counts from the slab at rest and the projectile far away, and is a single point in each method on r²SCAN's structures. ", "fs": 20.0, "depth_Å": 0.28, "nearest_atom": "W", "distance_Å": 1.35, "r²SCAN_force_eV_per_Å": 18.5, "the_projectile's_kinetic_energy_eV": 0.78, "potential_energy_eV": {"r²SCAN": 7.15, "r²SCAN+rVV10": 7.09, "PBEsol": 6.75, "RPBE": 7.55}, "the_methods'_spread": "0.80 eV, which is 10% of the impact's energy"}, "starting_structure": {"about": "36 atoms at and beneath the first contact, relaxed in r²SCAN. All places are in Cartesian Å, with x and y from the aim, and z from the host's top. The line of flight crosses x = y = 0 at z = 2.00.", "cell": [[0.0, 8.942, 0.0], [-8.942, -4.471, 0.0], [0.0, 0.0, 25.1]], "atoms": ["W 0.02 2.13 0.00", "W -2.19 -0.66 0.00", "W 0.02 -2.34 0.00", "W 2.28 -0.66 0.00", "W -2.19 3.81 0.00", "W 2.28 3.81 0.00", "W -4.45 2.13 0.00", "W 4.49 2.13 0.00", "W 0.03 -0.34 -1.50", "W -2.20 1.81 -1.50", "W 2.27 1.82 -1.50", "W -2.20 -2.66 -1.50", "W 2.27 -2.66 -1.50", "W 0.03 4.13 -1.50", "W -4.44 -0.34 -1.50", "W 4.50 -0.34 -1.50", "W 0.03 1.87 -3.10", "W -2.20 -0.40 -3.10", "W 2.27 -0.39 -3.10", "W 0.03 -2.60 -3.10", "W -2.20 4.07 -3.10", "W 2.27 4.08 -3.10", "W -4.44 1.87 -3.10", "W 4.50 1.87 -3.10", "W 0.04 -0.38 -4.66", "W -2.20 1.86 -4.66", "W 2.28 1.86 -4.66", "W -2.20 -2.61 -4.66", "W 2.28 -2.61 -4.66", "W 0.04 4.09 -4.66", "W -4.43 -0.38 -4.66", "W 4.51 -0.38 -4.66", "W 0.04 1.86 -6.27", "W -2.19 -0.38 -6.27", "W 2.28 -0.38 -6.27", "W 0.04 -2.61 -6.27"]}, "run_times": ["r²SCAN relaxation in VASP, 3 runs (64 atoms): 2,251 to 3,655 s each on 32 vCPUs (AMD EPYC).", "single points of a free atom or molecule in VASP, in several spin states (r²SCAN) (1 atoms): 33 s on 16 vCPUs (AMD EPYC).", "a leg of a r²SCAN trajectory in VASP (65 atoms): 5,071 s on 32 vCPUs (Intel Xeon).", "single points in VASP (r²SCAN, r²SCAN+rVV10, PBEsol, RPBE), 2 runs (64 to 65 atoms): 1,292 to 1,546 s each on 32 vCPUs (AMD EPYC, Intel Xeon).", "single points of a free atom or molecule in VASP, in several spin states (r²SCAN, r²SCAN+rVV10, PBEsol, RPBE) (1 atoms): 79 s on 16 vCPUs (AMD EPYC).", "r²SCAN single point in VASP, with Bader's charges by critic2 (64 atoms): 726 s on 32 vCPUs (Intel Xeon)."]}